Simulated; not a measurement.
{"fragment": "CH2N", "formula": "CH2N", "face": "TiSi(210)", "about": "Part of a network of reactions for the thermal atomic layer deposition of TiSi on itself. The slab was cut from the crystal at rev-vdW-DF2's lattice (a = 6.520, b = 3.632, c = 4.994 Å), and is 8.2 Å thick, with its lowest 56% of atoms held and Si outermost. In rev-vdW-DF2 it had the lowest surface energy of 38 endings of 9 low-index faces that aren't polar, each in its smallest cell, at chemical potentials midway between those of the film's equilibria with its two neighbouring solids. In rev-vdW-DF2's tests of this slab with Cl, CO and an adatom, a finer k-mesh than the energies' moved an energy of adsorption by up to 0.005 eV (0.3%), a wider cell (where the site was the same) by 0.006 eV (0.4%), and more held layers by 0.03 eV (1.6%), where the percentages are of those energies' mean size.", "method": "Plane-wave PAW DFT. rev-vdW-DF2 made the structures and vibrations, from starts that learned potentials proposed, and r²SCAN+rVV10, optB88-vdW and RPBE are single points on those structures. optB88-vdW is close kin to rev-vdW-DF2, so their agreement shows little, and RPBE has no dispersion, so it binds large fragments too weakly. A star marks what is adsorbed. Each fragment is alone in its cell on a clean face, where a film that grows is crowded and rough. Energies are electronic, with no zero-point energy unless they say so. The slab is Ti32Si32, with its lowest 36 atoms held, in a cell of 0.97 nm² by 25 Å, with a dipole correction. Its k-mesh is 2×2 shifted for structures and 3×3 shifted for energies, which are extrapolated from a Gaussian smearing of 0.2 eV. Each energy had a search for lower electronic states. rev-vdW-DF2's also tested for a magnet, and the other methods have spin only where it found one. Free molecules and solids were relaxed in rev-vdW-DF2 too, in cells and meshes of their own, and each method has one cutoff for them and the slab. Atoms count as bonded within 1.22 times the sum of their covalent radii plus 0.1 Å, and hollows of different stacking aren't told apart. Wavenumbers are with the slab held still, so by the reduced mass the stretch of a bond to one of its atoms is too low, by up to about half where that atom is much the lighter.", "search": "The learned potential PET-MAD relaxed 40 starts, which were made by docking it at random sites. It then tried 16 changes to the lowest. Another learned potential relaxed 96 more starts. DFT relaxed 3 of the proposed structures.", "known_errors": ["Against 9 binding energies of H, O and small molecules on Ru, Rh and Ir, derived from measurements, the mean absolute error was 0.33 eV (29% of the mean size) in rev-vdW-DF2, 0.49 (43%) in r²SCAN+rVV10, 0.33 (29%) in optB88-vdW and 0.29 (25%) in RPBE. In rev-vdW-DF2, all of them were too strong. RPBE's error is mostly that of NH₃ and two alkanes, which it binds too weakly or not at all. In rev-vdW-DF2, 7 differences between them of over 0.2 eV (0.61 on average) were 25% off, and 100% had the right sign. So rev-vdW-DF2 missed our pass mark (0.2 eV and 25%, with differences under 50% off and 85% right in sign). Trends between faces are barely tested. No measured case had a halogen, a precursor or a large ligand, or was on Mo or a compound.", "A random 75 early fragments were searched again, about three times as hard and from another seed. In rev-vdW-DF2 that found a state over 0.1 eV lower (3% of a mean formation energy) in 6 of them, by at most 0.8 eV. The larger ones among them had had about 50 to 65 starts on PET-MAD, where later ones have 112."], "formation_energy_eV": {"reaction": "CH4(g) + NH3(g) → CH2N* + 2.5 H2(g)", "rev-vdW-DF2": 0.64, "r²SCAN+rVV10": 0.87, "optB88-vdW": 0.57, "RPBE": 1.51, "range": "0.94 eV, 105% of their mean size (0.30 eV without RPBE)", "signs": "agree"}, "in_rev-vdW-DF2": {"bonded": "C to 1 Ti; N to 1 Si and 2 Ti", "bonds_to_the_slab_Å": {"C1–Ti(s)": [2.22], "N4–Si(s)": [1.8], "N4–Ti(s)": [2.05, 2.17]}, "own_bonds_Å": {"C1–H2": 1.09, "C1–H3": 1.1, "C1–N4": 1.39}, "bader_charge_e": -1.43, "bader_charges_e": {"C1": 0.15, "H2": 0.03, "H3": 0.03, "N4": -1.63}, "work_function_eV": {"clean": 4.59, "with_it": 4.53}, "d_band_centre_of_the_bonded_atoms_when_clean_eV": 1.05, "largest_move_of_a_slab_atom_Å": 0.19, "wavenumbers_cm-1": "192 247 380 418 475 561 771 1111 1181 1425 2973 3070", "poses_and_their_eV_above_it_on_the_structures_mesh": [["C to 1 Ti; N to 1 Si and 2 Ti", 0.0], ["C to 1 Ti; N to 1 Si and 2 Ti", 0.02], ["C to 1 Ti; N to 1 Si and 2 Ti", 0.16]], "structure_Å": "C1 0.00 0.00 1.70; H2 -0.12 -1.00 2.11; H3 -0.22 0.83 2.37; N4 1.01 0.17 0.76; Ti(s) -0.87 0.33 -0.32; Ti(s) 1.91 -0.89 -0.75; Si(s) 1.30 1.80 0.03"}, "run_times": ["a search for a fragment's poses with the learned potential PET-MAD (68 atoms): 108 s on 16 vCPUs (AMD EPYC).", "relaxations with a learned potential, and not DFT (68 atoms): 15 s on one shared H100.", "rev-vdW-DF2 relaxation of a slab, 4 runs (64 to 68 atoms): 45 to 105 s each on 16 vCPUs (AMD EPYC, Intel Xeon).", "rev-vdW-DF2 single point on a slab, with a search for lower electronic states, 3 runs (64 to 68 atoms): 60 to 329 s each on 16 vCPUs (AMD EPYC, Intel Xeon).", "r²SCAN+rVV10 single point on a slab, with a search for lower electronic states, 2 runs (64 to 68 atoms): 104 to 346 s each on 16 vCPUs (AMD EPYC, Intel Xeon).", "optB88-vdW single point on a slab, with a search for lower electronic states, 2 runs (64 to 68 atoms): 40 to 72 s each on 16 vCPUs (AMD EPYC, Intel Xeon).", "RPBE single point on a slab, with a search for lower electronic states, 2 runs (64 to 68 atoms): 32 to 65 s each on 16 vCPUs (Intel Xeon).", "rev-vdW-DF2 force constants of an adsorbate by finite differences in the DFT code (68 atoms): 686 s on 16 vCPUs (Intel Xeon)."]}